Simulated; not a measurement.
{"formula": "Cu2HgSiTe2S2", "space_group": "C2", "property": "point defect", "of": {"defect": "Al on Si's site"}, "method": {"name": "HSE06 supercell at one k-point, with the atoms held where r²SCAN left them after a search in PBEsol, and corrected for its size", "program": "VASP 6.6.1, with our DFT code for the band gap and the permittivities, our DFT code for the step to the valence-band top, and pydefect 0.10.1 for the correction", "known_error": "Only two deep acceptors' levels were checked, which were 0.06 and 0.13 eV deeper than measured. Any check of this hybrid's levels against measurement, here or in the notes, used r²SCAN's step from the supercell's highest filled level to the valence-band top. None was repeated with the hybrid's own step, which is used here. That step is calculated in our DFT code, and is taken to be the same in VASP."}, "notes": ["Charges from +1 to −1 were calculated, in a supercell of 48 atoms whose images lie 10.8 Å apart. There, at one mean-value k-point, away from Γ, VASP relaxed eight defect structures with PBEsol, and then, with r²SCAN, the best at each charge that the defect held. A relaxation stops, often at its first step in the second functional, once it is predicted to gain under 4 meV more in the first or 8 meV in the second, and that gain is counted. One that runs out of steps may have up to 50 meV left. The size correction (after Kumagai and Oba) uses a static permittivity of 12.1 to 15.4 by axis, from our DFT code's perturbation theory with r²SCAN. That functional gives this crystal a direct gap of only 0.39 eV, so the permittivity is a rough one, from a coarse k-mesh that avoids the points of high symmetry.", "Only the nearest neighbours are listed, so longer bonds may be left out.", "The remaining notes are on the crystal's structure and ground state.", "r²SCAN puts Cu's and Ag's filled d levels too high, so such a compound's gap is typically 0.6 to 1.1 eV too narrow, and can close."], "caution": "Some of these results are doubtful; see the notes after them.", "values": {"host_band_gap_eV": 1.01, "stable_charges": [0, -1], "transition_levels": [{"charges": "0/-1", "above_valence_band_eV": null, "below_conduction_band_eV": null}]}, "structure": {"cell": {"a": 12.314, "b": 5.816, "c": 5.8, "beta": 116.01}, "sites": [["Cu", "4c", 0.2499, 0, 0.3033], ["Hg", "2a", 0, 0.5007, 0], ["Si", "2b", 0, 0.0482, 0.5], ["Te", "4c", 0.1412, 0.7927, 0.861], ["S", "4c", 0.1261, 0.2376, 0.4032]], "relaxed_in": "r²SCAN", "starting_structure": "a calculated one from the Open Quantum Materials Database"}, "ground_state": {"method": "r²SCAN", "program": "our DFT code", "energy_above_hull_meV_per_atom": 76, "magnetic_order": "none"}, "notes_on_the_results": {"notes": ["VASP then ran HSE06 on three of the defect's structures and on the perfect cell, with the atoms held. Those are the states that were stable in r²SCAN or might become so, and the hybrid hasn't tested any other charge. The valence-band top is the perfect cell's highest level, moved by HSE06's own step from its k-point to the true top, and the gap of 1.0 eV is HSE06's by our DFT code. These values leave out spin–orbit coupling, which narrows the ground state's gap by 0.04 eV. The step from the perfect cell's highest filled level to the valence-band top is 0.31 eV, by two HSE06 runs in our DFT code on r²SCAN's structures: the perfect supercell at its one k-point, and the crystal's own cell on a k-mesh. Having only one k-point shifts that level, usually downwards through the exact exchange, and counting the step from it cancels that error.", "A carrier is widely spread in the hybrid. In so small a cell its exchange with itself and the size correction then make its level too deep, so that isn't settled. In our tests such acceptors came out 0.15 to 0.35 eV deeper than measured.", "As the Fermi level rises through the gap, the defect's charge goes from 0 to −1. (0/−1) isn't settled, and came out 0.03 eV above the valence-band top and 0.98 eV below the conduction-band bottom. No positive state was found to be stable in the gap (though the crossing (+1/0) lies only 0.24 eV inside the valence band).", "Counting from the valence-band top, the study from r²SCAN's energies, in the same gap, has (0/−1) shallow, about 0.023 eV from the valence-band top by a hydrogen-like model.", "At a charge of −1, it has 2 S at 2.25 Å and 2 Te at 2.60 Å, where Si had 2 S at 2.17 Å and 2 Te at 2.53 Å. At a charge of 0, with one unpaired electron and 45% of the atoms' spin on four Te, two Cu and one S, it has 2 S at 2.26 Å and 2 Te at 2.61 Å, where Si had 2 S at 2.17 Å and 2 Te at 2.53 Å.", "At a charge of 0 a carrier has a wide orbital, which in so small a cell gains up to 0.12 eV too much by exchange with itself, so it may be bound that much less."]}, "run_times": {"this_property": ["Our DFT code, r²SCAN single point (8 atoms, 48 k-points): 9 s on 4 vCPUs (AMD EPYC).", "Our DFT code, HSE06 single point with band energies (8 atoms, 75 k-points, bands at 2 k-points): 3.2 min on 16 vCPUs (Intel Xeon).", "Our DFT code, r²SCAN single point with band energies (8 atoms, 5×5×5 k-mesh, bands at 4 k-points): 17 s on 4 vCPUs (AMD EPYC).", "Our DFT code, r²SCAN DFPT permittivity and Born charges with their ground state (8 atoms, 50 k-points): 2.5 min on 16 vCPUs (AMD EPYC).", "Our DFT code, r²SCAN DFPT Γ-point phonons with their ground state (8 atoms, 50 k-points): 13 min on 16 vCPUs (Intel Xeon).", "pydefect, finite-size charge corrections, 10 runs: 2 to 3 s each on 4 vCPUs (AMD EPYC), summing to 24 s.", "Our DFT code, HSE06 single point of the perfect supercell for the step to the valence-band top (48 atoms, 1 k-point): 42 s on 16 vCPUs (Intel Xeon).", "Our DFT code, HSE06 single point with band edges for the step to the valence-band top (8 atoms, 125 k-points): 17 s on 16 vCPUs (Intel Xeon).", "Its runs, timed or not, include those on the perfect crystal, and the semilocal search for the defect's structures."]}}